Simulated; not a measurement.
{"formula": "Ti2Ta2Co", "space_group": "I4/mmm", "property": "orbital make-up of the electronic states", "method": {"name": "r²SCAN, with Löwdin's projections of the states", "program": "our DFT code", "known_error": "In our tests on 61 crystals, our DFT code and VASP agreed within 0.05 eV on a centre and 1 point on a share nine times in ten, but another choice of orbitals often changes a share by 10 to 60% of itself, and typically moves a centre by 0.1 eV, or by 0.3 for an early metal's d and 0.7 for a metal's p."}, "notes": ["Our DFT code projects the states on free atoms' orbitals, made orthogonal by Löwdin's method, and our own script averages over energy, so counts and shares are approximate.", "A shell's centre is the mean energy of the middle 80% of its filled states, over all its element's atoms, and its marks are the means around their 10% and 90% points. Its count includes its share of the bonds, so a formally empty shell has one too.", "Energies are from the Fermi level, and states are counted down to −12 eV, or −17 for Ti 3d and Ta 5d. A shell may have gaps between its marks, so its centre is a mean and needn't be a level. Weight in a distant band can pull a mark far out, and the centre too.", "Densities of states are of both spins, and are converged to about 5%, except beside narrow peaks and in dips. Those at the Fermi level are averaged over about 0.1 eV, so beside a steep edge they take in its tail.", "The rest of the states lies in shells that aren't named, such as most elements' outer s, or in no orbital, as between the atoms. Most metals' empty p shells aren't projected on, so their neighbours' counts and shares take in part of that weight.", "These states are calculated without spin–orbit coupling, which would split Ta 5d.", "The remaining notes are on the crystal's structure and ground state.", "r²SCAN puts the magnetic metals Cr, Fe and Co too low in energy beside many of their compounds, so one that has been made can seem unstable, most of all where that element is among its competing phases.", "r²SCAN can give a metal moments that are too large, or that the real one lacks, and can choose the wrong order."], "values": {"filled_shells": {"Ti 3d": {"electrons_per_atom": 2.9, "centre_eV": -1.57, "lower_mark_eV": -3.5, "upper_mark_eV": -0.3}, "Ta 5d": {"electrons_per_atom": 4.1, "centre_eV": -1.8, "lower_mark_eV": -3.7, "upper_mark_eV": -0.3}, "Co 3d": {"electrons_per_atom": 7.8, "centre_eV": -2.29, "lower_mark_eV": -3.5, "upper_mark_eV": -1.1}}, "states_at_the_fermi_level_per_eV_per_atom": 1.04, "mean_states_per_eV_per_atom_in_ranges_from_the_fermi_level": {"−1.5 to 0 eV": 1.24, "−0.3 to 0 eV": 1.3, "0 to 0.3 eV": 0.86, "0 to 1.5 eV": 0.9}, "shares_at_the_fermi_level_percent": {"Ta 5d": 44, "Ti 3d": 35, "Co 3d": 5, "the rest": 15}, "states_at_the_fermi_level_per_eV_per_atom_of_its_element": {"Ti 3d": 0.91, "Ta 5d": 1.16, "Co 3d": 0.28}}, "structure": {"cell": {"a": 3.123, "c": 16.386}, "sites": [["Ti", "4e", 0, 0, 0.4109], ["Ta", "4e", 0, 0, 0.1961], ["Co", "2a", 0, 0, 0]], "relaxed_in": "r²SCAN", "starting_structure": "a guess, made by putting other elements into a known structure and scaling its cell"}, "ground_state": {"method": "r²SCAN", "program": "our DFT code", "energy_above_hull_meV_per_atom": 82, "magnetic_order": "antiferromagnetic"}, "notes_on_the_results": {"notes": ["Within 1.5 eV of the Fermi level the density of states, per eV and atom and averaged over about 0.1 eV, is highest (1.63) at the upper end of that range. Within 1.5 eV of the Fermi level it is lowest (0.71) at +1.05 eV."]}, "run_times": {"this_property": ["Our DFT code, r²SCAN single point with density of states (10 atoms, 363 k-points, 1,764-point k-mesh for the density of states, spin-polarised): 28 s on 16 vCPUs (AMD EPYC)."]}}